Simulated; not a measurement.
{"material": "amorphous Hf₀.₆Ga₀.₄O₁.₃₁N₀.₃₃ on SiGe₃", "family": "amorphous insulators on silicon, germanium and other cubic channels", "design": {"channel": "SiGe3", "host": "Hf", "guest": "Ga", "share": 0.4, "nitrogen": 0.2}, "what": "one periodic stack of amorphous Hf₀.₆Ga₀.₄O₁.₃₁N₀.₃₃ and SiGe₃(001), with two interfaces", "formula": "Ga20Hf30Ge64N20O76Si24", "method": "A stack is periodic, with two abrupt interfaces on SiGe₃(001), and has no native oxide, interlayer, hydrogen or fixed charge. The insulator has just enough extra anions to take the electrons of the faces' cut bonds. The channel is an unstrained, ordered cell of eight atoms, and not a random alloy. The insulator was melted and quenched between the faces by the learned potential PET-MAD, with every mass set to 25 u, under restraints that keep the channel whole, its back bonds free of anions, the anions apart and the film unpolarised. Then r²SCAN relaxed it for up to about eight steps at one k-point, with the channel's inner planes held, and lined up the two sides by the potentials at their atoms. The insulator's edges are medians over 6 cells of the glass alone, which PET-MAD quenched and r²SCAN relaxed. They are from PBE0 with 1/ε∞ of exact exchange, in one snapshot of PET-MAD's zero-point and 300 K vibrations. The channel's edges are HSE06's at r²SCAN's lattice, with the valence edge raised as spin–orbit coupling raises r²SCAN's. The code is our DFT code, but for the channel's lattice and spin–orbit shift and the glass's ε∞, which are VASP's.", "check_against_measurements": {"summary": "This method failed its check, against internal photoemission from one group on 12 channels and photoemission from seven groups on silicon. Between channels, a change in the insulator's conduction edge over the channel's valence edge was 0.68 eV off (root mean square), where 0.5 was allowed and predicting no change gives 0.70. A change of insulator was 0.69 eV off for electrons, against 0.64, and 0.87 for holes, against 0.92. Without silica, both were about twice as far off as predicting no change. Against internal photoemission, the conduction edges of insulators other than silica lay 0.5 eV too low on silicon, on average, and 0.5 eV too high on germanium. Barriers for holes were 0.7 eV too high on average, and Al₂O₃'s and HfO₂'s on silicon 0.9 to 2.3 eV too high. Nine of the alloy channels weren't compared, SiGe among them. The channel's gap, which the barrier for electrons subtracts, is unchecked, as are the density, the permittivity and the bonds.", "properties": {}}, "caveats": ["The potential feels no long-range field, and it sets where the ions near the interface end up, and so the interface's dipole. Melting eight pairs again in r²SCAN moved their mean barriers by up to 0.7 eV, and the standard errors leave that out.", "A stack has a gap if r²SCAN gives it over 0.3 eV at its one k-point. The others are averaged in, and the mean is unsound if they are the majority.", "By our own rule, a cell is partly crystallised if its cations' strongest Bragg peak is over half a perfect crystal's. Glassy ones have 0.15 to 0.4 of it, and some lie between.", "The hybrid's gaps of these glasses can miss those of real films by about 2 eV either way. Silica's is 9.9 eV against a measured 8.9 (Afanas'ev and Stesmans, 2000)."], "this_stack": {"electron_barrier_ev": 1.338, "hole_barrier_ev": 2.604, "r2scan_gap_at_one_k_point_ev": 0.569}, "mean_of_all_stacks": {"electron_barrier_ev": 1.472, "hole_barrier_ev": 2.472, "percent_with_a_gap": 80.0}, "partly_crystallised": false, "strongest_bragg_peak_of_the_cations": 0.2, "mean_atom_of_the_channel_faces": {"bonds_to_insulator_anions": 1.938, "bonds_to_insulator_cations": 0.062, "bonds_along_the_face": 0.0, "share_with_under_four_bonds": 0.062}, "largest_force_left_ev_angstrom": 0.034, "quench_ps": 13.8, "structure_from_learned_potential": {"lattice_angstrom": [[11.229, 0.0, 0.0], [0.0, 11.229, 0.0], [0.0, 0.0, 32.464]], "sites_fractional": [["Ge", 0.9995, 0.9678, 0.436], ["Ge", 0.282, 0.2687, 0.425], ["Ge", 0.0085, 0.5035, 0.4309], ["Ge", 0.286, 0.7966, 0.4403], ["Ge", 0.4785, 0.0002, 0.429], ["Ge", 0.6969, 0.2058, 0.4366], ["Ge", 0.4995, 0.4764, 0.4287], ["Ge", 0.7696, 0.7765, 0.4318], ["Ge", 0.3724, 0.1225, 0.3809], ["Ge", 0.3816, 0.637, 0.3941], ["Ge", 0.8715, 0.1161, 0.3971], ["Ge", 0.8716, 0.6242, 0.39], ["Si", 0.1324, 0.3805, 0.3887], ["Si", 0.1337, 0.8676, 0.3897], ["Si", 0.6313, 0.3625, 0.3865], ["Si", 0.6237, 0.8813, 0.3894], ["Si", 0.2432, 0.9947, 0.3449], ["Si", 0.2547, 0.5089, 0.3483], ["Si", 0.7503, 0.0022, 0.3479], ["Si", 0.75, 0.4957, 0.3468], ["Ge", 0.9968, 0.2493, 0.3501], ["Ge", 0.0038, 0.7483, 0.3468], ["Ge", 0.5025, 0.2517, 0.343], ["Ge", 0.5051, 0.7517, 0.3469], ["Ge", 0.1264, 0.1236, 0.3027], ["Ge", 0.3736, 0.3764, 0.3027], ["Ge", 0.1264, 0.6236, 0.3027], ["Ge", 0.3736, 0.8764, 0.3027], ["Ge", 0.6264, 0.1236, 0.3027], ["Ge", 0.8736, 0.3764, 0.3027], ["Ge", 0.6264, 0.6236, 0.3027], ["Ge", 0.8736, 0.8764, 0.3027], ["Ge", 0.0014, 0.9986, 0.2585], ["Ge", 0.2486, 0.2514, 0.2585], ["Ge", 0.0014, 0.4986, 0.2585], ["Ge", 0.2486, 0.7514, 0.2585], ["Ge", 0.5014, 0.9986, 0.2585], ["Ge", 0.7486, 0.2514, 0.2585], ["Ge", 0.5014, 0.4986, 0.2585], ["Ge", 0.7486, 0.7514, 0.2585], ["Ge", 0.3736, 0.1236, 0.2152], ["Ge", 0.3736, 0.6236, 0.2152], ["Ge", 0.8736, 0.1236, 0.2152], ["Ge", 0.8736, 0.6236, 0.2152], ["Si", 0.1264, 0.3764, 0.2152], ["Si", 0.1264, 0.8764, 0.2152], ["Si", 0.6264, 0.3764, 0.2152], ["Si", 0.6264, 0.8764, 0.2152], ["Si", 0.2486, 0.9986, 0.1729], ["Si", 0.2486, 0.4986, 0.1729], ["Si", 0.7486, 0.9986, 0.1729], ["Si", 0.7486, 0.4986, 0.1729], ["Ge", 0.0014, 0.2514, 0.1729], ["Ge", 0.0014, 0.7514, 0.1729], ["Ge", 0.5014, 0.2514, 0.1729], ["Ge", 0.5014, 0.7514, 0.1729], ["Ge", 0.1264, 0.1236, 0.1297], ["Ge", 0.3736, 0.3764, 0.1297], ["Ge", 0.1264, 0.6236, 0.1297], ["Ge", 0.3736, 0.8764, 0.1297], ["Ge", 0.6264, 0.1236, 0.1297], ["Ge", 0.8736, 0.3764, 0.1297], ["Ge", 0.6264, 0.6236, 0.1297], ["Ge", 0.8736, 0.8764, 0.1297], ["Ge", 0.0029, 0.9958, 0.0814], ["Ge", 0.2529, 0.2495, 0.0858], ["Ge", 0.0004, 0.4956, 0.0873], ["Ge", 0.2572, 0.7517, 0.0851], ["Ge", 0.4983, 0.9991, 0.0842], ["Ge", 0.7558, 0.2465, 0.0819], ["Ge", 0.507, 0.4926, 0.0824], ["Ge", 0.7506, 0.7559, 0.0868], ["Ge", 0.3732, 0.1268, 0.0393], ["Ge", 0.3719, 0.6175, 0.041], ["Ge", 0.871, 0.1127, 0.0335], ["Ge", 0.8875, 0.6351, 0.0474], ["Si", 0.1298, 0.3772, 0.0458], ["Si", 0.1486, 0.8838, 0.0402], ["Si", 0.6511, 0.3838, 0.0373], ["Si", 0.6293, 0.8778, 0.0429], ["Si", 0.2334, 0.0333, 0.9919], ["Si", 0.228, 0.5075, 0.0004], ["Si", 0.7144, 0.0049, 0.9908], ["Si", 0.7616, 0.5452, 0.9986], ["Ge", 0.0252, 0.2455, 0.9983], ["Ge", 0.0473, 0.724, 0.006], ["Ge", 0.5234, 0.2396, 0.9991], ["Ge", 0.5291, 0.7232, 0.004], ["O", 0.9568, 0.4174, 0.8733], ["Ga", 0.0526, 0.8707, 0.7526], ["Hf", 0.3176, 0.6136, 0.8663], ["O", 0.1323, 0.1346, 0.9736], ["Ga", 0.7008, 0.4211, 0.6011], ["Hf", 0.6669, 0.5485, 0.9221], ["Ga", 0.0481, 0.1759, 0.6842], ["N", 0.2558, 0.1111, 0.5476], ["N", 0.6631, 0.8398, 0.8245], ["O", 0.5557, 0.3426, 0.6185], ["N", 0.8366, 0.5576, 0.9502], ["O", 0.4817, 0.8103, 0.9617], ["Hf", 0.726, 0.7301, 0.6246], ["O", 0.7833, 0.6889, 0.6849], ["O", 0.2841, 0.7308, 0.6578], ["O", 0.4751, 0.6477, 0.5302], ["Ga", 0.3976, 0.7899, 0.6227], ["N", 0.2903, 0.9964, 0.9453], ["Hf", 0.395, 0.1796, 0.8315], ["O", 0.7313, 0.694, 0.5664], ["O", 0.9805, 0.3397, 0.9544], ["Hf", 0.0235, 0.8055, 0.8576], ["Ga", 0.7641, 0.476, 0.7406], ["Hf", 0.5682, 0.1876, 0.7237], ["O", 0.8395, 0.389, 0.7831], ["N", 0.7374, 0.9093, 0.7443], ["Ga", 0.0951, 0.4626, 0.5292], ["Ga", 0.8579, 0.9949, 0.7162], ["Hf", 0.4654, 0.6531, 0.7616], ["Hf", 0.5883, 0.9888, 0.6435], ["O", 0.7593, 0.9141, 0.637], ["N", 0.3547, 0.937, 0.4614], ["O", 0.7185, 0.1675, 0.755], ["O", 0.5404, 0.7837, 0.727], ["O", 0.4534, 0.4979, 0.8987], ["O", 0.246, 0.7051, 0.4821], ["Ga", 0.2379, 0.0408, 0.4941], ["O", 0.3387, 0.0278, 0.8586], ["O", 0.9555, 0.0518, 0.762], ["O", 0.4382, 0.2968, 0.7009], ["O", 0.0958, 0.2839, 0.6428], ["O", 0.2921, 0.413, 0.9703], ["Ga", 0.8173, 0.4298, 0.8374], ["Hf", 0.5365, 0.4443, 0.6704], ["O", 0.1349, 0.9403, 0.8675], ["N", 0.9747, 0.8774, 0.6997], ["O", 0.5592, 0.7984, 0.6315], ["N", 0.8785, 0.8728, 0.884], ["O", 0.4773, 0.2731, 0.9463], ["Hf", 0.2843, 0.8697, 0.8292], ["O", 0.5782, 0.1061, 0.4523], ["O", 0.0073, 0.3428, 0.5489], ["O", 0.1015, 0.607, 0.6595], ["Hf", 0.3025, 0.6154, 0.5307], ["Hf", 0.9655, 0.6868, 0.69], ["Ga", 0.4805, 0.2167, 0.5925], ["O", 0.4689, 0.2708, 0.5377], ["O", 0.674, 0.4505, 0.5467], ["O", 0.9542, 0.8268, 0.7999], ["O", 0.6526, 0.1448, 0.6709], ["O", 0.4138, 0.8256, 0.7881], ["N", 0.3669, 0.7822, 0.8787], ["O", 0.0094, 0.5163, 0.4827], ["Hf", 0.1343, 0.7111, 0.6084], ["Ga", 0.5355, 0.4461, 0.8487], ["Hf", 0.429, 0.9091, 0.9173], ["N", 0.5295, 0.2814, 0.8539], ["Hf", 0.7273, 0.9636, 0.8781], ["O", 0.292, 0.618, 0.7521], ["O", 0.0788, 0.7036, 0.742], ["N", 0.2607, 0.4346, 0.526], ["O", 0.7393, 0.9176, 0.9515], ["Ga", 0.6806, 0.6742, 0.8236], ["O", 0.3947, 0.3652, 0.4432], ["O", 0.2027, 0.1747, 0.7135], ["N", 0.1933, 0.485, 0.8892], ["O", 0.8873, 0.122, 0.6785], ["O", 0.6238, 0.1177, 0.9776], ["O", 0.4381, 0.5598, 0.8194], ["O", 0.0846, 0.9998, 0.4793], ["Hf", 0.9711, 0.2537, 0.5971], ["O", 0.6485, 0.5526, 0.6338], ["O", 0.685, 0.7141, 0.9047], ["O", 0.1802, 0.4273, 0.7096], ["O", 0.462, 0.5694, 0.7069], ["O", 0.9441, 0.7526, 0.627], ["O", 0.52, 0.0142, 0.7077], ["O", 0.9218, 0.5222, 0.721], ["Ga", 0.8051, 0.9012, 0.7979], ["O", 0.1014, 0.4638, 0.794], ["Ga", 0.3323, 0.3789, 0.917], ["O", 0.9703, 0.8109, 0.97], ["O", 0.12, 0.8889, 0.5998], ["O", 0.9996, 0.2596, 0.735], ["Hf", 0.1284, 0.1402, 0.7688], ["O", 0.2519, 0.2411, 0.8011], ["O", 0.7184, 0.2703, 0.4848], ["O", 0.1097, 0.0499, 0.6515], ["N", 0.1195, 0.5951, 0.9776], ["O", 0.3855, 0.9534, 0.6251], ["O", 0.3351, 0.1981, 0.6237], ["O", 0.2502, 0.2023, 0.473], ["Ga", 0.7711, 0.2597, 0.6688], ["Hf", 0.5485, 0.9336, 0.7632], ["Hf", 0.193, 0.0901, 0.9013], ["N", 0.6763, 0.6132, 0.7663], ["O", 0.3432, 0.4579, 0.6514], ["Hf", 0.6409, 0.6182, 0.5209], ["O", 0.9427, 0.0804, 0.5924], ["O", 0.0295, 0.2251, 0.8126], ["O", 0.7937, 0.0464, 0.8269], ["O", 0.1163, 0.6095, 0.5592], ["Hf", 0.6041, 0.213, 0.9076], ["N", 0.6878, 0.5266, 0.8526], ["O", 0.4844, 0.1012, 0.7817], ["O", 0.0453, 0.1946, 0.8908], ["Ga", 0.7044, 0.7456, 0.7299], ["O", 0.5695, 0.0841, 0.5956], ["O", 0.305, 0.7248, 0.5811], ["N", 0.8239, 0.3288, 0.6205], ["O", 0.5717, 0.4812, 0.4777], ["Hf", 0.8822, 0.2623, 0.9049], ["O", 0.8032, 0.2672, 0.8478], ["N", 0.1843, 0.7094, 0.8306], ["Hf", 0.2693, 0.5786, 0.6902], ["Hf", 0.8432, 0.7632, 0.9316], ["Ga", 0.2961, 0.271, 0.5264], ["Hf", 0.2408, 0.0392, 0.6058], ["Hf", 0.0312, 0.5186, 0.926], ["O", 0.8859, 0.8658, 0.4529], ["O", 0.7714, 0.1231, 0.9088], ["Hf", 0.8544, 0.1939, 0.7922], ["O", 0.1757, 0.9612, 0.7783], ["O", 0.7004, 0.7057, 0.4728], ["N", 0.2769, 0.2485, 0.8828], ["Hf", 0.132, 0.3352, 0.8496], ["N", 0.6258, 0.6053, 0.9829], ["O", 0.5573, 0.0283, 0.896], ["O", 0.7147, 0.354, 0.9197], ["Ga", 0.5957, 0.3433, 0.5111], ["Hf", 0.2729, 0.3006, 0.672], ["Ga", 0.1536, 0.6184, 0.7841], ["O", 0.9862, 0.6674, 0.8965], ["Hf", 0.9647, 0.9469, 0.6319], ["Ga", 0.0392, 0.4188, 0.7414], ["N", 0.6791, 0.3695, 0.7047]]}, "structure_after_r2scan": {"lattice_angstrom": [[11.229, 0.0, 0.0], [0.0, 11.229, 0.0], [0.0, 0.0, 32.464]], "sites_fractional": [["Ge", 0.9919, 0.9654, 0.4357], ["Ge", 0.2763, 0.2678, 0.4239], ["Ge", 0.0025, 0.5067, 0.4295], ["Ge", 0.2788, 0.7957, 0.4388], ["Ge", 0.4746, 0.9994, 0.4287], ["Ge", 0.6905, 0.2069, 0.437], ["Ge", 0.4917, 0.4746, 0.4272], ["Ge", 0.7616, 0.776, 0.4322], ["Ge", 0.3684, 0.1209, 0.3808], ["Ge", 0.3799, 0.6393, 0.3944], ["Ge", 0.866, 0.1155, 0.3984], ["Ge", 0.8634, 0.6258, 0.3894], ["Si", 0.1295, 0.3817, 0.3882], ["Si", 0.1274, 0.8687, 0.3895], ["Si", 0.6262, 0.3622, 0.3865], ["Si", 0.6201, 0.8812, 0.3897], ["Si", 0.2405, 0.9926, 0.3444], ["Si", 0.2539, 0.5095, 0.3478], ["Si", 0.7483, 0.0013, 0.348], ["Si", 0.7469, 0.4931, 0.3461], ["Ge", 0.9938, 0.2482, 0.35], ["Ge", 0.0013, 0.7469, 0.3464], ["Ge", 0.4998, 0.2496, 0.3427], ["Ge", 0.5047, 0.7512, 0.3464], ["Ge", 0.1264, 0.1236, 0.3027], ["Ge", 0.3736, 0.3764, 0.3027], ["Ge", 0.1264, 0.6236, 0.3027], ["Ge", 0.3736, 0.8764, 0.3027], ["Ge", 0.6264, 0.1236, 0.3027], ["Ge", 0.8736, 0.3764, 0.3027], ["Ge", 0.6264, 0.6236, 0.3027], ["Ge", 0.8736, 0.8764, 0.3027], ["Ge", 0.0014, 0.9986, 0.2585], ["Ge", 0.2486, 0.2514, 0.2585], ["Ge", 0.0014, 0.4986, 0.2585], ["Ge", 0.2486, 0.7514, 0.2585], ["Ge", 0.5014, 0.9986, 0.2585], ["Ge", 0.7486, 0.2514, 0.2585], ["Ge", 0.5014, 0.4986, 0.2585], ["Ge", 0.7486, 0.7514, 0.2585], ["Ge", 0.3736, 0.1236, 0.2152], ["Ge", 0.3736, 0.6236, 0.2152], ["Ge", 0.8736, 0.1236, 0.2152], ["Ge", 0.8736, 0.6236, 0.2152], ["Si", 0.1264, 0.3764, 0.2152], ["Si", 0.1264, 0.8764, 0.2152], ["Si", 0.6264, 0.3764, 0.2152], ["Si", 0.6264, 0.8764, 0.2152], ["Si", 0.2486, 0.9986, 0.1729], ["Si", 0.2486, 0.4986, 0.1729], ["Si", 0.7486, 0.9986, 0.1729], ["Si", 0.7486, 0.4986, 0.1729], ["Ge", 0.0014, 0.2514, 0.1729], ["Ge", 0.0014, 0.7514, 0.1729], ["Ge", 0.5014, 0.2514, 0.1729], ["Ge", 0.5014, 0.7514, 0.1729], ["Ge", 0.1264, 0.1236, 0.1297], ["Ge", 0.3736, 0.3764, 0.1297], ["Ge", 0.1264, 0.6236, 0.1297], ["Ge", 0.3736, 0.8764, 0.1297], ["Ge", 0.6264, 0.1236, 0.1297], ["Ge", 0.8736, 0.3764, 0.1297], ["Ge", 0.6264, 0.6236, 0.1297], ["Ge", 0.8736, 0.8764, 0.1297], ["Ge", 0.0006, 0.9974, 0.0821], ["Ge", 0.2501, 0.2511, 0.0861], ["Ge", 0.998, 0.4963, 0.0879], ["Ge", 0.2543, 0.7536, 0.0853], ["Ge", 0.4948, 0.0008, 0.0847], ["Ge", 0.7533, 0.2472, 0.0824], ["Ge", 0.5033, 0.4953, 0.0827], ["Ge", 0.7481, 0.7564, 0.0875], ["Ge", 0.367, 0.1272, 0.0392], ["Ge", 0.365, 0.6184, 0.0404], ["Ge", 0.867, 0.1123, 0.0336], ["Ge", 0.8808, 0.6325, 0.0478], ["Si", 0.125, 0.3779, 0.0461], ["Si", 0.1423, 0.8843, 0.0404], ["Si", 0.6453, 0.3837, 0.0378], ["Si", 0.623, 0.876, 0.0441], ["Si", 0.2242, 0.0355, 0.9924], ["Si", 0.2169, 0.5096, 0.0005], ["Si", 0.7076, 0.0041, 0.9936], ["Si", 0.7506, 0.5456, 0.9993], ["Ge", 0.0168, 0.2482, 0.9994], ["Ge", 0.0369, 0.7261, 0.0074], ["Ge", 0.5197, 0.2385, 0.0008], ["Ge", 0.5196, 0.7274, 0.0041], ["O", 0.9376, 0.4202, 0.8739], ["Ga", 0.0289, 0.8769, 0.7524], ["Hf", 0.2994, 0.6207, 0.8656], ["O", 0.1229, 0.1371, 0.9743], ["Ga", 0.6769, 0.4259, 0.6014], ["Hf", 0.6548, 0.5517, 0.9226], ["Ga", 0.0247, 0.1801, 0.6841], ["N", 0.2451, 0.1112, 0.5465], ["N", 0.6454, 0.8415, 0.8259], ["O", 0.532, 0.3455, 0.6182], ["N", 0.8248, 0.5596, 0.9509], ["O", 0.4691, 0.813, 0.9613], ["Hf", 0.7029, 0.7343, 0.6244], ["O", 0.7607, 0.6935, 0.6846], ["O", 0.2631, 0.7303, 0.6551], ["O", 0.4557, 0.646, 0.5301], ["Ga", 0.3756, 0.7938, 0.6204], ["N", 0.278, 0.9988, 0.9455], ["Hf", 0.3757, 0.1855, 0.8317], ["O", 0.7099, 0.6938, 0.5668], ["O", 0.9687, 0.3395, 0.9554], ["Hf", 0.0064, 0.812, 0.8581], ["Ga", 0.7394, 0.4786, 0.7406], ["Hf", 0.5461, 0.1921, 0.7236], ["O", 0.8121, 0.3903, 0.7835], ["N", 0.7164, 0.9108, 0.7445], ["Ga", 0.0771, 0.4623, 0.529], ["Ga", 0.8338, 0.9993, 0.7159], ["Hf", 0.4428, 0.6587, 0.7607], ["Hf", 0.5643, 0.9927, 0.643], ["O", 0.7351, 0.9178, 0.6374], ["N", 0.3487, 0.9351, 0.4607], ["O", 0.6982, 0.1652, 0.754], ["O", 0.5185, 0.7881, 0.7261], ["O", 0.4325, 0.5029, 0.8981], ["O", 0.2311, 0.7034, 0.4798], ["Ga", 0.2319, 0.0388, 0.4927], ["O", 0.3225, 0.0328, 0.859], ["O", 0.9345, 0.0552, 0.7614], ["O", 0.414, 0.2994, 0.7007], ["O", 0.0711, 0.2894, 0.6431], ["O", 0.2803, 0.4178, 0.9692], ["Ga", 0.7952, 0.4298, 0.8383], ["Hf", 0.5112, 0.4471, 0.6699], ["O", 0.1178, 0.946, 0.8684], ["N", 0.9521, 0.8825, 0.6992], ["O", 0.5366, 0.8022, 0.6299], ["N", 0.8648, 0.8792, 0.8859], ["O", 0.4742, 0.2708, 0.9487], ["Hf", 0.2657, 0.8771, 0.8289], ["O", 0.5718, 0.1071, 0.4523], ["O", 0.9871, 0.3461, 0.55], ["O", 0.0795, 0.6121, 0.6592], ["Hf", 0.2834, 0.6169, 0.5293], ["Hf", 0.9427, 0.6904, 0.6894], ["Ga", 0.4575, 0.2198, 0.5914], ["O", 0.4527, 0.2756, 0.5367], ["O", 0.6553, 0.4537, 0.5467], ["O", 0.934, 0.8318, 0.8008], ["O", 0.6271, 0.1494, 0.67], ["O", 0.3946, 0.8324, 0.788], ["N", 0.3473, 0.7885, 0.8785], ["O", 0.9935, 0.512, 0.4814], ["Hf", 0.1133, 0.7142, 0.6073], ["Ga", 0.5155, 0.4514, 0.849], ["Hf", 0.4154, 0.9124, 0.9174], ["N", 0.5114, 0.2862, 0.8534], ["Hf", 0.7129, 0.9671, 0.8791], ["O", 0.2686, 0.6277, 0.7512], ["O", 0.0522, 0.7085, 0.742], ["N", 0.2422, 0.4352, 0.5252], ["O", 0.7282, 0.92, 0.9532], ["Ga", 0.6592, 0.6761, 0.8233], ["O", 0.3904, 0.3616, 0.4431], ["O", 0.1787, 0.1789, 0.7135], ["N", 0.1732, 0.4894, 0.8881], ["O", 0.864, 0.1263, 0.6784], ["O", 0.6182, 0.1155, 0.9815], ["O", 0.4207, 0.568, 0.8189], ["O", 0.0784, 0.9954, 0.4791], ["Hf", 0.9466, 0.2575, 0.5976], ["O", 0.6242, 0.5561, 0.6345], ["O", 0.6737, 0.7171, 0.9057], ["O", 0.1575, 0.4324, 0.7096], ["O", 0.4383, 0.5717, 0.7069], ["O", 0.9224, 0.7567, 0.6268], ["O", 0.4989, 0.0174, 0.7073], ["O", 0.8973, 0.5257, 0.7209], ["Ga", 0.7834, 0.903, 0.798], ["O", 0.0786, 0.4691, 0.7935], ["Ga", 0.3045, 0.3909, 0.9147], ["O", 0.9532, 0.8136, 0.9732], ["O", 0.0992, 0.8931, 0.5997], ["O", 0.9764, 0.2641, 0.7349], ["Hf", 0.1061, 0.1447, 0.7689], ["O", 0.2297, 0.2443, 0.8017], ["O", 0.7072, 0.273, 0.4855], ["O", 0.0873, 0.0565, 0.6506], ["N", 0.1069, 0.5967, 0.9782], ["O", 0.3631, 0.957, 0.6254], ["O", 0.3116, 0.2018, 0.6233], ["O", 0.2418, 0.2006, 0.4717], ["Ga", 0.7469, 0.2629, 0.6692], ["Hf", 0.5268, 0.939, 0.7624], ["Hf", 0.1784, 0.0946, 0.902], ["N", 0.6524, 0.6161, 0.7661], ["O", 0.3199, 0.4605, 0.6511], ["Hf", 0.6226, 0.6203, 0.5201], ["O", 0.918, 0.0841, 0.5924], ["O", 0.0061, 0.23, 0.8121], ["O", 0.775, 0.048, 0.827], ["O", 0.098, 0.6092, 0.5589], ["Hf", 0.5907, 0.2183, 0.9069], ["N", 0.6682, 0.5303, 0.8533], ["O", 0.4628, 0.1065, 0.781], ["O", 0.0303, 0.1976, 0.8902], ["Ga", 0.6816, 0.7483, 0.7298], ["O", 0.5464, 0.0869, 0.5948], ["O", 0.2822, 0.733, 0.5785], ["N", 0.8005, 0.3342, 0.6212], ["O", 0.5618, 0.484, 0.4767], ["Hf", 0.8677, 0.2649, 0.9059], ["O", 0.7837, 0.2678, 0.8488], ["N", 0.1672, 0.7158, 0.8299], ["Hf", 0.2464, 0.582, 0.6897], ["Hf", 0.8302, 0.768, 0.9332], ["Ga", 0.2816, 0.2726, 0.5243], ["Hf", 0.22, 0.0423, 0.6046], ["Hf", 0.0136, 0.5245, 0.9269], ["O", 0.8801, 0.8622, 0.453], ["O", 0.7575, 0.1265, 0.9097], ["Hf", 0.8315, 0.1967, 0.7923], ["O", 0.1536, 0.9656, 0.7787], ["O", 0.6868, 0.7112, 0.4735], ["N", 0.2605, 0.2539, 0.8827], ["Hf", 0.1108, 0.3377, 0.849], ["N", 0.6163, 0.6082, 0.9838], ["O", 0.5428, 0.0332, 0.8965], ["O", 0.7013, 0.3589, 0.9196], ["Ga", 0.5817, 0.3457, 0.5102], ["Hf", 0.2494, 0.3037, 0.6715], ["Ga", 0.1303, 0.6246, 0.7837], ["O", 0.9737, 0.6752, 0.8982], ["Hf", 0.9433, 0.9515, 0.6313], ["Ga", 0.0159, 0.4231, 0.7411], ["N", 0.6526, 0.3706, 0.7055]]}, "definitions": "The barrier for holes is the channel's valence edge less the insulator's, and that for electrons is the insulator's conduction edge less the channel's. By our own rule, the glass's valence edge passes over one filled level for every 20 anions, which in oxides usually puts it 0.2 to 0.7 eV under the highest, and with nitrogen can put it further. Its conduction edge passes over up to as many empty levels that are spread over fewer than ten atoms.", "run_times": ["r²SCAN and HSE06 on the channel's crystal in our DFT code (8 atoms): 227 s on 16 vCPUs (AMD EPYC).", "melt, quench and vibrations of the glass with PET-MAD, 6 runs (111 atoms): 2,566 to 2,817 s each on 4 vCPUs (AMD EPYC).", "r²SCAN relaxation of the glass in our DFT code, 6 runs (111 atoms): 269 to 563 s each on 16 vCPUs (Intel Xeon).", "levels of the glass in our DFT code, once with HSE06 and twice with dielectric-dependent PBE0, 6 runs (111 atoms): 562 to 1,971 s each on 16 vCPUs (AMD EPYC, Intel Xeon).", "melt and quench of the insulator on the channel with PET-MAD, 10 runs (234 atoms): 427 to 1,447 s each on 16 vCPUs (AMD EPYC, Intel Xeon).", "r²SCAN relaxation of the stack in our DFT code, 10 runs (234 atoms): 236 to 748 s each on 16 vCPUs (AMD EPYC, Intel Xeon)."]}